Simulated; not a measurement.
{"formula": "AgZn2InTe4", "space_group": "I-42m", "property": "point defect", "of": {"defect": "Mg on In's site"}, "method": {"name": "HSE06 supercell at one k-point, with the atoms held where r²SCAN+rVV10 left them after a search in PBEsol, and corrected for its size", "program": "VASP 6.6.1, with our DFT code for the band gap and the permittivities, and pydefect 0.10.1 for the correction"}, "notes": ["Charges from +1 to −1 were calculated, in a supercell of 48 atoms whose images lie 11.7 Å apart. There, at one mean-value k-point, away from Γ, VASP relaxed nine defect structures with PBEsol, and then, with r²SCAN+rVV10, the best at each charge that the defect held. A relaxation stops, often at its first step in the second functional, once it is predicted to gain under 4 meV more in the first or 8 meV in the second, and that gain is counted. One that runs out of steps may have up to 50 meV left. The size correction (after Kumagai and Oba) uses a static permittivity of 11.1 to 11.4 by axis.", "Only the nearest neighbours are listed, so longer bonds may be left out.", "A shallow level's depth isn't the hybrid's own, since the model takes its mass and permittivity from the study in r²SCAN.", "The remaining notes are on the crystal's structure and ground state.", "r²SCAN+rVV10 puts Cu's and Ag's filled d levels too high, so such a compound's gap is typically 0.6 to 1.1 eV too narrow, and can close.", "With spin–orbit coupling a gap in r²SCAN+rVV10 is usually too narrow, so it needn't be nearer the real one than the gap without."], "values": {"host_band_gap_eV": 1.53, "stable_charges": [0, -1], "transition_levels": [{"charges": "0/-1", "above_valence_band_eV": 0.05, "below_conduction_band_eV": 1.48, "kind": "shallow acceptor"}]}, "structure": {"cell": {"a": 6.259, "c": 12.526}, "sites": [["Ag", "2a", 0, 0, 0], ["Zn", "4d", 0, 0.5, 0.25], ["In", "2b", 0, 0, 0.5], ["Te", "8i", 0.2472, 0.2472, 0.1335]], "relaxed_in": "r²SCAN+rVV10", "starting_structure": "a calculated one from the Materials Project"}, "ground_state": {"method": "r²SCAN+rVV10", "program": "our DFT code", "energy_above_hull_meV_per_atom": 10, "magnetic_order": "none"}, "notes_on_the_results": {"notes": ["VASP then ran HSE06 on two of the defect's structures and on the perfect cell, with the atoms held. Those are the states that were stable in r²SCAN or might become so, and the hybrid hasn't tested any other charge. The valence-band top is the perfect cell's highest level, moved by r²SCAN's step from its k-point to the true top, and the gap of 1.5 eV is HSE06's by our DFT code. These values leave out spin–orbit coupling, which narrows the ground state's gap by 0.24 eV.", "As the Fermi level rises through the gap, the defect's charge goes from 0 to −1. (0/−1) is shallow: no deeper state of its hole was found, and a hydrogen-like model with a calculated band mass of 0.5 free-electron masses binds it by roughly 0.054 eV. No positive state was found to be stable in the gap.", "Counting from the valence-band top, the study from r²SCAN+rVV10's energies, in the same gap, has (0/−1) shallow, about 0.054 eV from the valence-band top by a hydrogen-like model.", "At a charge of −1, it has 4 Te at 2.75 Å, where In had 4 Te at 2.79 Å."], "on_the_method": {"known_error": "Only two deep acceptors' levels were checked, which were 0.06 and 0.13 eV deeper than measured."}}, "run_times": {"this_property": ["Our DFT code, r²SCAN single point, 2 runs (8 atoms): 7 s (36 k-points) and 28 s (147 k-points) on 4 vCPUs.", "Our DFT code, r²SCAN single point with band energies, 2 runs (8 atoms, 36 k-points): 11 s (bands at 10 k-points) and 14 s (bands at 39 k-points) on 4 vCPUs (Intel Xeon 6975P-C).", "Our DFT code, HSE06 single point with band energies (8 atoms, 75 k-points, bands at 3 k-points): 88 s on 16 vCPUs (AMD EPYC).", "Our DFT code, r²SCAN single point with band energies (8 atoms, 75 k-points, bands at 4 k-points): 11 s on 4 vCPUs (AMD EPYC).", "Our DFT code, r²SCAN DFPT Γ-point phonons, permittivity and Born charges with their ground state (8 atoms, 5×5×5 k-mesh, 7×7×7 k-mesh for the density and further k-points of its own for the field's response): 1.7 min on 16 vCPUs (AMD EPYC).", "pydefect, finite-size charge corrections, 10 runs: 2 to 3 s each on 4 vCPUs (AMD EPYC), summing to 22 s.", "Its runs, timed or not, include those on the perfect crystal, and the semilocal search for the defect's structures."]}}